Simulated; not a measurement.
{"series": "The ions of Al(NMe3)X3, in the gas", "what_changes": "the ligand X", "about": "These values are gathered from the members' own records, and the series may have further members that aren't given here. A pair of members is compared in the methods that have both. The methods disagree on it if two put it in opposite orders, each by more than any stated margin, and it's otherwise too close to tell if one is within that margin. Signs are counted likewise. A percentage is null where the mean size is within the margin. Agreement between methods doesn't show that they're right.", "quantities": [{"quantity": "the vertical ionisation energy, in eV", "methods_and_checks": ["Single points in PySCF, in a triple-zeta basis with diffuse functions (quadruple zeta for CCSD(T)), on ωB97X-D3(BJ) structures, with a shared spin–orbit shift and, unless the value is vertical, zero-point energy. A member may never have been made. The check that follows covers only the members that are marked as within it. On 58 measured vertical ionisation energies of main-group molecules (all closed-shell, and mostly halides, hydrides and organics), ωB97M-V is off by a mean of 0.14 eV (1.3%), which passes the limit of 3% that was set beforehand, as do its trends."], "members": [{"member": "AlH3(NMe3) (X = H)", "ωB97M-V": 9.79, "PBE0-D3(BJ)": 9.52, "r²SCAN-D4": 9.38, "B2GP-PLYP-D3(BJ)": 9.73, "CCSD(T)": 9.89}, {"member": "AlMe3(NMe3) (X = Me)", "ωB97M-V": 8.85, "PBE0-D3(BJ)": 8.54, "r²SCAN-D4": 8.37, "B2GP-PLYP-D3(BJ)": 8.8, "CCSD(T)": 8.97}, {"member": "AlCl3(NMe3) (X = Cl)", "ωB97M-V": 10.75, "PBE0-D3(BJ)": 10.25, "r²SCAN-D4": 9.98, "B2GP-PLYP-D3(BJ)": 10.61, "CCSD(T)": 10.93}], "agreement": {"margin": 0.05, "all methods": {"on_each_member's_sign": {"agree": 3, "disagree": 0}, "on_each_pair's_order": {"agree": 3, "disagree": 0}}, "PBE0-D3(BJ) against ωB97M-V": {"on_each_member's_sign": {"agree": 3, "disagree": 0}, "on_each_pair's_order": {"agree": 3, "disagree": 0}, "mean_difference": -0.36, "mean_absolute_difference_as_percent_of_the_mean_size": 3.7, "mean_absolute_difference_in_changes_between_members_as_percent_of_their_mean_size": 12.1}, "r²SCAN-D4 against ωB97M-V": {"on_each_member's_sign": {"agree": 3, "disagree": 0}, "on_each_pair's_order": {"agree": 3, "disagree": 0}, "mean_difference": -0.553, "mean_absolute_difference_as_percent_of_the_mean_size": 5.6, "mean_absolute_difference_in_changes_between_members_as_percent_of_their_mean_size": 18.9}, "B2GP-PLYP-D3(BJ) against ωB97M-V": {"on_each_member's_sign": {"agree": 3, "disagree": 0}, "on_each_pair's_order": {"agree": 3, "disagree": 0}, "mean_difference": -0.0833, "mean_absolute_difference_as_percent_of_the_mean_size": 0.9, "mean_absolute_difference_in_changes_between_members_as_percent_of_their_mean_size": 4.7}, "CCSD(T) against ωB97M-V": {"on_each_member's_sign": {"agree": 3, "disagree": 0}, "on_each_pair's_order": {"agree": 3, "disagree": 0}, "mean_difference": 0.133, "mean_absolute_difference_as_percent_of_the_mean_size": 1.4, "mean_absolute_difference_in_changes_between_members_as_percent_of_their_mean_size": 4.2}}}, {"quantity": "the adiabatic ionisation energy, in eV", "methods_and_checks": ["Single points in PySCF, in a triple-zeta basis with diffuse functions (quadruple zeta for CCSD(T)), on ωB97X-D3(BJ) structures, with a shared spin–orbit shift and, unless the value is vertical, zero-point energy. A member may never have been made. Each ion has the lowest form that any start reached. Other isomers weren't searched for, and may lie lower. The check that follows covers only the members that are marked as within it. On 34 measured adiabatic ionisation energies of main-group molecules (mostly small hydrides, halides and alkyls, and none of Ga, In, Sn or Zn), ωB97M-V is off by a mean of 0.16 eV (1.6%), which passes the limit of 3% that was set beforehand, as do its trends."], "members": [{"member": "AlH3(NMe3) (X = H)", "ωB97M-V": 8.63, "PBE0-D3(BJ)": 8.44, "r²SCAN-D4": 8.4, "B2GP-PLYP-D3(BJ)": 8.55, "CCSD(T)": 8.69}, {"member": "AlMe3(NMe3) (X = Me)", "ωB97M-V": 7.83, "PBE0-D3(BJ)": 7.67, "r²SCAN-D4": 7.58, "B2GP-PLYP-D3(BJ)": 7.75, "CCSD(T)": 7.89}, {"member": "AlCl3(NMe3) (X = Cl)", "note": "AlCl3(NMe3)⁺ has 1 stretched or broken Al–N bond (4.48 Å). Without the long bond, its pieces are AlCl3 (Hirshfeld charge +0.09) and C3H9N (Hirshfeld charge +0.91). So this value isn't comparable with an intact ion's.", "ωB97M-V": 9.32, "PBE0-D3(BJ)": 9.13, "r²SCAN-D4": 9.03, "B2GP-PLYP-D3(BJ)": 9.34, "CCSD(T)": 9.45}], "agreement": {"margin": 0.05, "all methods": {"on_each_member's_sign": {"agree": 3, "disagree": 0}, "on_each_pair's_order": {"agree": 3, "disagree": 0}}, "PBE0-D3(BJ) against ωB97M-V": {"on_each_member's_sign": {"agree": 3, "disagree": 0}, "on_each_pair's_order": {"agree": 3, "disagree": 0}, "mean_difference": -0.18, "mean_absolute_difference_as_percent_of_the_mean_size": 2.1, "mean_absolute_difference_in_changes_between_members_as_percent_of_their_mean_size": 2.0}, "r²SCAN-D4 against ωB97M-V": {"on_each_member's_sign": {"agree": 3, "disagree": 0}, "on_each_pair's_order": {"agree": 3, "disagree": 0}, "mean_difference": -0.257, "mean_absolute_difference_as_percent_of_the_mean_size": 3.0, "mean_absolute_difference_in_changes_between_members_as_percent_of_their_mean_size": 4.0}, "B2GP-PLYP-D3(BJ) against ωB97M-V": {"on_each_member's_sign": {"agree": 3, "disagree": 0}, "on_each_pair's_order": {"agree": 3, "disagree": 0}, "mean_difference": -0.0467, "mean_absolute_difference_as_percent_of_the_mean_size": 0.7, "mean_absolute_difference_in_changes_between_members_as_percent_of_their_mean_size": 6.7}, "CCSD(T) against ωB97M-V": {"on_each_member's_sign": {"agree": 3, "disagree": 0}, "on_each_pair's_order": {"agree": 3, "disagree": 0}, "mean_difference": 0.0833, "mean_absolute_difference_as_percent_of_the_mean_size": 1.0, "mean_absolute_difference_in_changes_between_members_as_percent_of_their_mean_size": 4.7}}}, {"quantity": "the peak of the total cross section for ionisation by electrons, in Å²", "methods_and_checks": ["The binary-encounter-Bethe (BEB) model, on PySCF's Hartree–Fock orbitals with its threshold moved to DFT's ionisation energy, or on G₀W₀'s levels from ωB97X-D3(BJ). Both have core potentials beyond Ne. On 13 measured peak cross sections of main-group molecules (etchants, CO2 and halides of Si, Ga, Ge and Sn), BEB on Hartree–Fock's levels is off by a mean of 1.54 Å² (20.6%), and it misses the limits that were set beforehand (20% in values, 50% in their differences, and 85% of those with the right sign). On those 13, BEB on G₀W₀'s levels is off by 22.7%, and misses the limits too. On 7 more (alcohols, oxides of nitrogen and C2H2), which are too few to judge, the two are off by 12.5% and 20.6%, or 16.1% and 19.5% with a rough value for SiMe4."], "members": [{"member": "AlH3(NMe3) (X = H)", "BEB on Hartree–Fock's levels": 14.5, "BEB on G₀W₀'s levels": 15.5}, {"member": "AlMe3(NMe3) (X = Me)", "BEB on Hartree–Fock's levels": 22.8, "BEB on G₀W₀'s levels": 24.9}, {"member": "AlCl3(NMe3) (X = Cl)", "BEB on Hartree–Fock's levels": 21.2, "BEB on G₀W₀'s levels": 23.7}], "agreement": {"BEB on G₀W₀'s levels against BEB on Hartree–Fock's levels": {"on_each_member's_sign": {"agree": 3, "disagree": 0}, "on_each_pair's_order": {"agree": 3, "disagree": 0}, "mean_difference": 1.87, "mean_absolute_difference_as_percent_of_the_mean_size": 9.6, "mean_absolute_difference_in_changes_between_members_as_percent_of_their_mean_size": 18.1}}}, {"quantity": "the mean static electronic polarisability, in Å³", "methods_and_checks": ["ωB97M-V without its VV10 term, in PySCF, with all electrons in x2c-TZVPPall and diffuse functions. The polarisability is the electronic part alone, from the dipole in small static fields. The check that follows covers only the members that are marked as within it. On 16 measured polarisabilities (of hydrides, halides, three metallocenes and OsO4), ωB97M-V is off by a mean of 0.31 Å³ (3.6%), which passes the limit of 6% that was set beforehand, as do its trends."], "members": [{"member": "AlH3(NMe3) (X = H)", "ωB97M-V": 11.9}, {"member": "AlMe3(NMe3) (X = Me)", "ωB97M-V": 16.8}, {"member": "AlCl3(NMe3) (X = Cl)", "ωB97M-V": 16.1}]}]}